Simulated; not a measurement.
{"formula": "TaSe2", "space_group": "P6_3/mmc", "property": "magnetic ground state among collinear orders", "method": {"name": "r²SCAN+rVV10", "program": "dft", "known_error": "On insulators without a U in our tests, it told rightly whether a magnet has a net moment or is an antiferromagnet in 124 of 135, missed measured ordered moments by 0.4 μB on average, and gave an order to 9 of 22 that really have none."}, "notes": ["The moments are spins alone, and a site's is that within a sphere whose radius is about 0.4 of its atom's shortest bond.", "The values with spin–orbit coupling rest on a further run, with no atom moved and the spins started along c. All the others leave it out.", "The ground state's band edges weren't searched for again with spin–orbit coupling, so its gap with that may be too wide. The ground state's two gaps alone don't show whether spin–orbit coupling has inverted the bands.", "The magnetic orders were compared without spin–orbit coupling, which is strong on Ta, and can change which is lowest."], "caution": "Some of these results are doubtful; see the notes after them.", "values": {"magnetic_order": "antiferromagnetic", "kind_of_order_is_decided_in_this_method": true, "net_moment_μB_per_formula_unit": 0.0, "site_moments_μB": {"Ta": [0.39, -0.39, 0.12, -0.12]}, "with_spin_orbit": {"sizes_of_spin_moments_μB": {"Ta": {"from": 0.12, "to": 0.37}}}, "without_it_on_the_same_k_points": {"sizes_of_spin_moments_μB": {"Ta": {"from": 0.12, "to": 0.39}}}, "list_of_orders": [{"order": "the ground state's order (spins opposed in all of the Ta–Ta pairs at 5.98 Å)", "energy_meV_per_magnetic_atom": -25}, {"order": "parallel spins", "energy_meV_per_magnetic_atom": 0}, {"order": "spins opposed in none of the Ta–Ta pairs at 5.98 Å and half at 6.45 Å (0.4 μB on Ta)", "energy_meV_per_magnetic_atom": 3.9}, {"order": "spins opposed in none of the Ta–Ta pairs at 5.98 Å and all at 6.45 Å (0.4 μB on Ta)", "energy_meV_per_magnetic_atom": 4.0}]}, "structure": {"cell": {"a": 3.453, "c": 12.928}, "sites": [["Ta", "2b", 0, 0, 0.25], ["Se", "4f", "1/3", "2/3", 0.1211]], "relaxed_in": "r²SCAN+rVV10", "starting_structure": "a measured one from the Crystallography Open Database"}, "ground_state": {"method": "r²SCAN+rVV10", "program": "dft", "energy_above_hull_meV_per_atom": 0}, "notes_on_the_results": {"notes": ["By their coarse meshes of k-points, the list's energies can be several meV off.", "Spins are parallel out to 3.45 Å, and opposed in all of the Ta–Ta pairs at 5.98 Å and in 2/3 at 6.91 Å. The spins form (100) layers 3.0 Å apart, two up and two down.", "This is the lowest state found from eight collinear starts. The list's distances and energies, per magnetic atom, are from rougher runs with fewer k-points, on the structure relaxed from parallel spins. With the two compared states relaxed and with the full k-points, this state lies 27 meV per magnetic atom below parallel spins. The list leaves out the state without moments, which lies at +45. The atoms that count as magnetic here are half of the Ta.", "Calculated moments can open a gap as narrow as this crystal's in one that is really a metal, as r²SCAN's do in TaSe₂, though a real gap may also be wider."]}}